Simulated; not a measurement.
{"formula": "Y5Si2Sb", "space_group": "I4/mcm", "property": "orbital make-up of the electronic states", "method": {"name": "r²SCAN, with Löwdin's projections of the states", "program": "our DFT code", "known_error": "In our tests on 61 crystals, our DFT code and VASP agreed within 0.05 eV on a centre and 1 point on a share nine times in ten, but another choice of orbitals often changes a share by 10 to 60% of itself, and typically moves a centre by 0.1 eV, or by 0.3 for an early metal's d and 0.7 for a metal's p."}, "notes": ["Our DFT code projects the states on free atoms' orbitals, made orthogonal by Löwdin's method, and our own script averages over energy, so counts and shares are approximate.", "A shell's centre is the mean energy of the middle 80% of its filled states, over all its element's atoms, and its marks are the means around their 10% and 90% points. Its count includes its share of the bonds, so a formally empty shell has one too.", "Energies are from the Fermi level, and states are counted down to −17 eV. A shell may have gaps between its marks, so its centre is a mean and needn't be a level. Weight in a distant band can pull a mark far out, and the centre too.", "Densities of states are of both spins, and are converged to about 5%, except beside narrow peaks and in dips. Those at the Fermi level are averaged over about 0.1 eV, so beside a steep edge they take in its tail.", "The rest of the states lies in shells that aren't named, such as most elements' outer s, or in no orbital, as between the atoms. Most metals' empty p shells aren't projected on, so their neighbours' counts and shares take in part of that weight.", "The d shell of Y is wide enough to take in part of the neighbours' states, so its weight in the filled states and at the Fermi level can be too high.", "These states are calculated without spin–orbit coupling, which would split Sb 5p.", "The remaining notes are on the crystal's structure and ground state.", "r²SCAN can give a metal moments that are too large, or that the real one lacks, and can choose the wrong order."], "structure": {"cell": {"a": 7.782, "c": 13.63}, "sites": [["Y", "4c", 0, 0, 0], ["Y", "16l", 0.159, 0.659, 0.1402], ["Si", "8h", 0.3562, 0.8562, 0], ["Sb", "4a", 0, 0, 0.25]], "relaxed_in": "r²SCAN", "starting_structure": "a calculated one from the Alexandria database"}, "values": {"filled_shells": {"Y 4d": {"electrons_per_atom": 2.1, "centre_eV": -1.85, "lower_mark_eV": null, "upper_mark_eV": -0.2}, "Si 3p": {"electrons_per_atom": 3.1, "centre_eV": -2.24, "lower_mark_eV": -3.8, "upper_mark_eV": -1.0}, "Sb 5s": {"electrons_per_atom": 1.5, "centre_eV": -9.92, "lower_mark_eV": -10.1, "upper_mark_eV": -9.0}, "Sb 5p": {"electrons_per_atom": 3.8, "centre_eV": -3.17, "lower_mark_eV": -4.1, "upper_mark_eV": -1.9}}, "states_at_the_fermi_level_per_eV_per_atom": 0.71, "mean_states_per_eV_per_atom_in_ranges_from_the_fermi_level": {"−1.5 to 0 eV": 0.51, "−0.3 to 0 eV": 0.91, "0 to 0.3 eV": 0.69, "0 to 1.5 eV": 0.72}, "shares_at_the_fermi_level_percent": {"Y 4d": 81, "Si 3p": 8, "Sb 5p": 1, "the rest": 10}, "states_at_the_fermi_level_per_eV_per_atom_of_its_element": {"Y 4d": 0.91, "Si 3p": 0.22, "Sb 5s": 0.009, "Sb 5p": 0.069}}, "ground_state": {"method": "r²SCAN", "program": "our DFT code", "energy_above_hull_meV_per_atom": 34, "magnetic_order": "ferromagnetic"}, "notes_on_the_results": {"notes": ["Part of Y 4d lies far down, among the s bands, which pull its lower mark down to −5.8 eV, so that isn't given as a value.", "Within 1.5 eV of the Fermi level the density of states, per eV and atom and averaged over about 0.1 eV, is highest (1.03) at +0.50 eV. It stays above half of that from −0.53 to +1.08 eV. Within 1.5 eV of the Fermi level it is lowest (0.090) at −1.40 eV."]}, "run_times": {"this_property": ["Our DFT code, r²SCAN single point with density of states (16 atoms, 6×6×6 k-mesh, 10×10×10 k-mesh for the density of states, spin-polarised): 75 s on 16 vCPUs (AMD EPYC)."]}}